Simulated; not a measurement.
{"formula": "Rb2TiI4Br2", "space_group": "C2/m", "property": "Bader charges", "method": {"name": "r²SCAN+rVV10, with Bader's analysis of the density", "program": "our DFT code", "known_error": "In our tests on over 100 crystals, our DFT code's and VASP's mean charges of an element differed by 0.01 e in the median, and by about 0.3 e at most, in perchlorates, where our DFT code's match a calculation with all the electrons."}, "notes": ["A Bader charge is not an oxidation state: in a salt it's usually smaller, and in an alloy it also counts how the atoms share the space.", "Our own script averages the atoms' charges, and gives any maximum of the density on a bond between two like atoms of a non-metal or metalloid to those atoms.", "The values leave out spin–orbit coupling.", "The remaining notes are on the crystal's structure and ground state.", "The gap of a halide in r²SCAN+rVV10 is typically 25 to 35% too narrow, by our tests.", "With spin–orbit coupling a gap in r²SCAN+rVV10 is usually too narrow, so it needn't be nearer the real one than the gap without."], "structure": {"cell": {"a": 12.873, "b": 7.915, "c": 6.491, "beta": 96.91}, "sites": [["Rb", "4i", 0.3451, 0, 0.7136], ["Ti", "2a", 0, 0, 0], ["I", "8j", 0.1008, 0.248, 0.7954], ["Br", "4i", 0.1465, 0, 0.2832]], "relaxed_in": "r²SCAN+rVV10", "starting_structure": "a calculated one from the Alexandria database"}, "values": {"mean_charges_e": {"Rb": 0.85, "Ti": 1.81, "I": -0.57, "Br": -0.61}, "mean_basin_volumes_Å3": {"Rb": 29.4, "Ti": 10.0, "I": 46.6, "Br": 36.6}}, "ground_state": {"method": "r²SCAN+rVV10", "program": "our DFT code", "energy_above_hull_meV_per_atom": 22, "magnetic_order": "none"}, "run_times": {"this_property": ["Our DFT code, r²SCAN+rVV10 single point with Bader charges (9 atoms, 135 k-points): 13 s on 16 vCPUs (Intel Xeon)."]}}